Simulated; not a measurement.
{"formula": "BaGeS2", "space_group": "P2_1/c", "property": "effective masses", "method": {"name": "r²SCAN+rVV10 without spin–orbit coupling or phonons, as the bare bands' conductivity masses, averaged over each edge's carriers at 300 K", "program": "The DFT code and BoltzTraP2 26.3.1", "known_error": "In our tests against HSE06 with spin–orbit coupling, r²SCAN's mean masses were 8% off for the electrons of 12 semiconductors and 13% off for the holes of nine, which were mostly too light."}, "notes": ["A carrier's mass is the harmonic mean over directions.", "The distance to the next band is the least at one k-point, among the states within 0.1 eV of the edge.", "Coordinates of k are in the reciprocal axes of the conventional cell.", "The remaining notes are on the crystal's structure and ground state.", "The gap in r²SCAN+rVV10 is typically 20 to 30% too narrow, by our tests."], "structure": {"cell": {"a": 5.904, "b": 11.855, "c": 6.196, "beta": 98.94}, "sites": [["Ba", "4e", 0.0835, 0.1156, 0.2594], ["Ge", "4e", 0.4335, 0.6381, 0.6931], ["S", "4e", 0.172, 0.124, 0.7716], ["S", "4e", 0.3894, 0.6706, 0.0699]], "relaxed_in": "r²SCAN+rVV10", "starting_structure": "a calculated one from the Open Quantum Materials Database"}, "values": {"electron_mass_mₑ": 1.2, "electron_masses_by_direction_mₑ": {"along c": 0.74, "along b": 1.2, "normal to the bc plane": 3.1}, "electron_density_of_states_mass_mₑ": 1.5, "effective_density_of_conduction_states_at_300_K_per_cm3": 4.4e+19, "conduction_bottom_at": "zone-boundary point k = (0.5, 0, 0)", "distance_to_the_next_conduction_band_eV": 0.33, "hole_mass_mₑ": 1.6, "hole_masses_by_direction_mₑ": {"at 3° from the normal to the ab plane": 1.2, "at 3° from a": 1.5, "along b": 2.5}, "hole_density_of_states_mass_mₑ": 2.0, "effective_density_of_valence_states_at_300_K_per_cm3": 6.9e+19, "valence_top_at": "zone-boundary point k = (0.5, 0, 0)", "distance_to_the_next_valence_band_eV": 0.03}, "ground_state": {"method": "r²SCAN+rVV10", "program": "dft", "energy_above_hull_meV_per_atom": 101, "magnetic_order": "none"}, "run_times": {"this_property": ["r²SCAN+rVV10 single point with band energies, 6 runs (16 atoms, 24 k-points): from 17 s (bands at 52 k-points) to 34 s (bands at 320 k-points) on 16 vCPUs, summing to 2.5 min.", "r²SCAN+rVV10 single point with band energies (16 atoms, 24 k-points, bands at 2 k-points): 14 s on 4 vCPUs (AMD EPYC).", "BoltzTraP2, band interpolation and Boltzmann transport (16 atoms, 8 bands, 755 irreducible k-points): 34 s on 4 vCPUs (AMD EPYC).", "Together these used 44 vCPU-minutes."]}}